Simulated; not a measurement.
{"material": "amorphous SiO₂/largely crystalline HfO₂ with an oxide layer of 75% Ti and 25% Y", "family": "dipole layers between amorphous silica and largely crystalline hafnia", "design": {"dopant": "Ti", "codopant": "Y", "share": 25}, "added_cations_1e14_per_cm2": {"Ti": 5.44, "Y": 1.81}, "method": "Learned potentials made this structure. NEP89 quenched the two films, and PET-MAD relaxed them, and then, with every mass set to 25 u, melted the middle of the stack at 5000 K, held it at 3200 K for 4.5 ps, cooled it to 1400 K in 9 ps and then to 100 K, and relaxed it. r²SCAN at 500 eV (PAW, Γ point, dipole correction) then relaxed it for up to 12 steps, towards 0.12 eV/Å. Atoms tagged 0 stayed where the potentials put them, and those tagged 2 moved as one body. The undoped stacks' and crystalline oxides' values were calculated beforehand in the DFT code, with the same PAW files. A threshold shift is the vacuum step of a blank, which is the same stack with a layer of HfO₂, less this stack's.", "check_against_measurements": "This method missed its check: for six elements, differences between mean shifts were 0.32 V off, where 0.25 was allowed and predicting no change gives 0.44. That supports a large change's direction, and not its size. The other quantities are unchecked. Measured with Ti alone, in other stacks: about +0.25 V for 1 nm of its oxide (Maeng et al., Applied Physics Letters 96, 082905, 2010). Measured with Y alone, in other stacks: −0.14 V for 0.1 nm of its oxide, and −0.22 V for 0.7 nm (Zheng et al., IEEE Transactions on Electron Devices, 2022).", "limits": "There is no silicon channel, gate metal or fixed charge, and the layer was put at the interface by hand. The potentials have no explicit long-range electrostatics. PET-MAD's energies favour large dipoles more than r²SCAN's do, so it probably exaggerates differences between layers. The slab's free faces can set its gap. The melt's height is fixed by an assumed volume for each oxide, which the added thickness mostly repeats.", "note": "This is one small glass. Its step scatters from glass to glass by 0.6 to 1.2 V, depending on the layer, so only the mean of many is a prediction. A state's shares are as the DFT code divides it among the atoms, and another division would give other shares.", "zero_of_the_shifts": "The blank only adds HfO₂ to HfO₂, which should shift nothing, yet its vacuum step lies 0.26 ± 0.05 V from that of the stack with no layer, for an unknown cause. So the zero of these shifts is unsure by about that much, and those from the blank were mostly more negative than the measured ones. This layer's mean shift is negative from the blank and positive from the stack with no layer, so the calculation doesn't show which way it moves a threshold.", "threshold_shift_of_all_cells_V": {"mean": -0.105, "standard_error": 0.063, "cells": 127, "mean_from_the_stack_with_no_layer": 0.158}, "r2SCAN": {"vacuum_step_hafnia_less_silica_eV": -1.314, "slab_gap_eV": 3.121, "highest_filled_state_shares": {"O": 0.94, "Si": 0.0, "Hf": 0.04, "Ti": 0.0, "Y": 0.02}, "lowest_empty_state_shares": {"O": 0.2, "Si": 0.01, "Hf": 0.04, "Ti": 0.75, "Y": 0.0}, "threshold_shift_V": -0.052, "largest_force_left_eV_per_angstrom": 0.09, "dopants": {"Ti": {"effective_coordination_number": 4.32, "oxygen_bond_angstrom": 1.869, "share_of_its_oxygens_on_Si": 0.27, "share_of_its_oxygens_on_Hf": 0.69}, "Y": {"effective_coordination_number": 5.51, "oxygen_bond_angstrom": 2.313, "share_of_its_oxygens_on_Si": 0.25, "share_of_its_oxygens_on_Hf": 0.5}}, "Si_O_Si_bridges": 43, "oxygens_on_one_Si": 10, "O_O_bonds": 0}, "structure_from_the_learned_potentials": {"cell_angstrom": [10.5, 10.5, 29.0], "elements": "O O O O O Si Si O Si Si Si Si O O O O O O Si O O O Si O Si Si O Si Si O O O O O O Si O O O O Si O O O O Si Si Si O O O Si Si Si O O O O O O O Si O O O Si O O Si Si O O Hf O O O Hf Hf O O O O Hf O O Hf O O Hf O Hf O O O Hf O O O O O Hf Hf O O O O O O O Hf O O O O O O O Hf Hf Hf Hf O O O O O Hf O O Hf Hf O O Hf Hf O O Hf Hf O Hf Hf O O O O O O O O O O Ti O O O O O O Ti Ti Y Ti Ti O Y Ti", "tags": "00011101110100101100001110110011101000110001010010101100001001111000111112211211212111211122221112222112222221121112112221112222221211211211122111111111111111111111111", "positions_angstrom": [[0.65, 7.372, 8.723], [7.923, 1.244, 8.951], [8.606, 9.774, 5.938], [7.764, 8.676, 16.099], [3.456, 9.382, 10.174], [7.394, 7.207, 10.089], [7.054, 9.508, 6.381], [6.402, 0.672, 15.722], [8.135, 2.822, 9.304], [4.065, 3.039, 14.078], [3.577, 5.791, 7.313], [5.049, 9.449, 10.71], [9.646, 9.429, 8.246], [1.666, 3.479, 5.386], [8.852, 7.974, 10.23], [0.365, 2.667, 7.484], [0.009, 2.369, 12.577], [2.86, 5.81, 11.618], [6.63, 6.561, 7.116], [2.725, 1.775, 7.008], [2.504, 6.864, 6.714], [7.392, 6.573, 8.561], [3.939, 8.28, 14.875], [2.182, 0.849, 11.371], [7.319, 5.019, 12.501], [6.426, 0.661, 8.689], [5.62, 0.291, 9.998], [9.623, 3.496, 11.847], [10.016, 9.482, 6.678], [9.395, 3.806, 5.614], [9.398, 3.154, 10.265], [7.461, 5.982, 11.169], [6.054, 8.164, 10.367], [0.58, 0.2, 6.495], [3.834, 4.659, 13.905], [1.262, 1.297, 7.498], [8.175, 3.65, 7.927], [7.003, 2.709, 5.687], [6.784, 3.145, 10.135], [4.694, 4.652, 10.082], [0.353, 3.848, 6.338], [1.536, 0.612, 8.926], [5.041, 6.431, 7.405], [5.843, 4.363, 12.324], [3.737, 4.37, 6.568], [2.868, 5.867, 13.276], [5.783, 1.675, 5.997], [3.136, 2.977, 6.002], [10.116, 5.005, 12.189], [4.432, 2.27, 5.27], [5.091, 9.814, 12.276], [7.929, 3.869, 6.34], [3.112, 4.926, 10.264], [2.023, 10.207, 10.196], [6.676, 9.743, 7.954], [6.801, 7.912, 6.211], [5.627, 1.62, 7.631], [6.175, 0.134, 5.555], [3.33, 7.387, 13.649], [0.434, 5.36, 6.954], [0.163, 8.031, 6.261], [10.192, 8.483, 9.451], [0.744, 9.236, 10.453], [2.772, 2.46, 13.175], [8.149, 3.55, 12.579], [0.928, 6.899, 7.167], [2.892, 5.455, 8.745], [7.207, 5.324, 6.229], [5.495, 3.576, 10.951], [2.89, 2.301, 11.536], [2.295, 3.517, 10.616], [9.682, 4.482, 15.371], [9.118, 9.306, 14.425], [1.592, 0.246, 21.718], [10.336, 8.352, 23.728], [6.979, 1.407, 20.082], [1.607, 5.777, 19.544], [3.339, 1.663, 22.201], [6.238, 4.092, 15.615], [3.265, 9.56, 19.537], [6.84, 0.293, 23.672], [1.644, 7.374, 18.26], [10.337, 6.912, 22.204], [3.435, 6.518, 19.955], [1.652, 0.894, 15.281], [8.612, 10.159, 19.575], [5.087, 8.026, 21.914], [9.607, 4.307, 19.077], [8.138, 2.875, 19.239], [4.179, 9.955, 14.673], [5.088, 9.499, 23.303], [8.599, 5.498, 21.718], [3.338, 0.294, 23.674], [8.585, 8.024, 21.916], [3.565, 8.118, 18.057], [9.723, 6.206, 17.405], [5.03, 6.929, 17.873], [6.834, 8.352, 23.731], [5.088, 2.778, 21.911], [6.84, 5.542, 23.673], [5.088, 4.249, 23.301], [1.683, 0.459, 19.669], [9.852, 2.59, 17.128], [10.341, 5.543, 23.678], [3.338, 5.544, 23.676], [3.339, 8.354, 23.728], [8.599, 0.246, 21.718], [1.59, 5.496, 21.719], [10.34, 0.292, 23.676], [0.128, 0.721, 16.804], [10.178, 1.389, 20.035], [8.589, 2.775, 21.916], [6.671, 9.734, 18.983], [3.321, 1.552, 20.128], [10.383, 9.296, 16.111], [1.588, 8.024, 21.917], [8.518, 0.36, 17.66], [3.561, 0.653, 16.342], [3.337, 6.914, 22.203], [6.836, 6.913, 22.204], [1.589, 9.499, 23.303], [2.017, 0.891, 17.691], [4.759, 9.749, 17.447], [0.144, 9.963, 13.208], [5.093, 0.25, 21.718], [10.34, 3.102, 23.725], [8.589, 9.498, 23.303], [6.837, 3.103, 23.727], [1.591, 2.775, 21.914], [1.591, 4.248, 23.303], [8.478, 6.09, 19.412], [3.341, 3.102, 23.727], [6.813, 6.945, 20.192], [4.968, 0.355, 19.438], [6.838, 1.665, 22.202], [10.434, 6.674, 20.113], [9.588, 1.034, 14.932], [8.592, 4.248, 23.302], [5.468, 5.649, 19.387], [4.632, 4.266, 18.187], [10.35, 8.069, 17.68], [10.34, 1.662, 22.201], [5.09, 5.499, 21.717], [4.724, 1.592, 17.852], [5.332, 2.039, 13.66], [7.173, 2.772, 17.529], [5.359, 7.655, 15.169], [1.416, 5.68, 13.974], [4.475, 2.34, 11.205], [7.475, 10.1, 13.553], [7.208, 5.733, 17.934], [7.03, 4.28, 19.943], [5.37, 3.215, 17.021], [7.738, 5.759, 13.847], [8.804, 8.228, 18.958], [1.503, 4.557, 17.945], [9.677, 7.433, 14.15], [0.211, 9.869, 18.673], [2.917, 8.392, 16.151], [10.352, 4.414, 17.291], [5.787, 0.204, 13.751], [6.803, 6.341, 15.888], [0.618, 1.048, 13.711], [6.874, 9.952, 17.004], [3.902, 2.595, 15.663], [8.09, 2.766, 15.462], [10.084, 5.693, 13.931]]}, "structure_after_r2SCAN": {"cell_angstrom": [10.5, 10.5, 29.0], "elements": "O O O O O Si Si O Si Si Si Si O O O O O O Si O O O Si O Si Si O Si Si O O O O O O Si O O O O Si O O O O Si Si Si O O O Si Si Si O O O O O O O Si O O O Si O O Si Si O O Hf O O O Hf Hf O O O O Hf O O Hf O O Hf O Hf O O O Hf O O O O O Hf Hf O O O O O O O Hf O O O O O O O Hf Hf Hf Hf O O O O O Hf O O Hf Hf O O Hf Hf O O Hf Hf O Hf Hf O O O O O O O O O O Ti O O O O O O Ti Ti Y Ti Ti O Y Ti", "tags": "00011101110100101100001110110011101000110001010010101100001001111000111112211211212111211122221112222112222221121112112221112222221211211211122111111111111111111111111", "positions_angstrom": [[0.65, 7.372, 8.723], [7.923, 1.244, 8.951], [8.606, 9.774, 5.938], [7.734, 8.725, 15.876], [3.457, 9.397, 10.149], [7.397, 7.227, 10.068], [7.054, 9.508, 6.381], [6.5, 0.721, 15.505], [8.141, 2.819, 9.288], [4.186, 3.208, 13.995], [3.577, 5.791, 7.313], [5.05, 9.438, 10.678], [9.646, 9.429, 8.246], [1.666, 3.479, 5.386], [8.853, 7.985, 10.224], [0.365, 2.667, 7.484], [0.098, 2.508, 12.49], [2.839, 5.865, 11.574], [6.63, 6.561, 7.116], [2.725, 1.775, 7.008], [2.504, 6.864, 6.714], [7.392, 6.573, 8.561], [3.892, 8.521, 14.657], [2.202, 0.883, 11.369], [7.303, 5.048, 12.459], [6.426, 0.661, 8.689], [5.634, 0.29, 9.999], [9.654, 3.581, 11.775], [10.016, 9.482, 6.678], [9.395, 3.806, 5.614], [9.408, 3.18, 10.222], [7.446, 6.001, 11.142], [6.051, 8.16, 10.324], [0.58, 0.2, 6.495], [3.864, 4.84, 13.88], [1.262, 1.297, 7.498], [8.175, 3.65, 7.927], [7.003, 2.709, 5.687], [6.806, 3.177, 10.116], [4.704, 4.705, 10.081], [0.353, 3.848, 6.338], [1.536, 0.612, 8.926], [5.041, 6.431, 7.405], [5.846, 4.352, 12.29], [3.737, 4.37, 6.568], [2.85, 5.98, 13.22], [5.783, 1.675, 5.997], [3.136, 2.977, 6.002], [10.102, 5.114, 12.052], [4.432, 2.27, 5.27], [5.104, 9.764, 12.239], [7.929, 3.869, 6.34], [3.114, 4.949, 10.253], [2.029, 10.223, 10.201], [6.676, 9.743, 7.954], [6.801, 7.912, 6.211], [5.627, 1.62, 7.631], [6.175, 0.134, 5.555], [3.189, 7.551, 13.546], [0.434, 5.36, 6.954], [0.163, 8.031, 6.261], [10.2, 8.488, 9.452], [0.754, 9.244, 10.448], [2.897, 2.631, 13.089], [8.196, 3.602, 12.567], [0.928, 6.899, 7.167], [2.892, 5.455, 8.745], [7.207, 5.324, 6.229], [5.497, 3.591, 10.897], [2.925, 2.339, 11.488], [2.308, 3.538, 10.565], [9.73, 4.493, 15.17], [9.11, 9.365, 14.254], [1.781, 0.355, 21.441], [10.525, 8.46, 23.451], [7.166, 1.486, 19.803], [1.798, 5.828, 19.266], [3.528, 1.772, 21.924], [6.099, 4.159, 15.388], [3.396, 9.659, 19.269], [7.03, 0.402, 23.396], [1.854, 7.372, 17.95], [10.526, 7.02, 21.927], [3.619, 6.639, 19.692], [1.645, 0.949, 15.096], [8.706, 10.166, 19.36], [5.277, 8.135, 21.637], [9.773, 4.381, 18.846], [8.341, 2.889, 18.875], [4.144, 10.178, 14.453], [5.278, 9.608, 23.026], [8.789, 5.606, 21.441], [3.528, 0.402, 23.397], [8.774, 8.132, 21.639], [3.722, 8.185, 17.845], [9.906, 6.263, 17.15], [5.13, 6.916, 17.547], [7.024, 8.461, 23.454], [5.277, 2.886, 21.634], [7.029, 5.651, 23.396], [5.278, 4.357, 23.024], [1.804, 0.597, 19.41], [9.84, 2.657, 16.998], [10.53, 5.651, 23.401], [3.528, 5.653, 23.399], [3.528, 8.462, 23.452], [8.789, 0.355, 21.441], [1.78, 5.605, 21.442], [10.53, 0.4, 23.399], [0.131, 0.8, 16.625], [10.365, 1.519, 19.759], [8.778, 2.883, 21.639], [6.776, 9.744, 18.823], [3.485, 1.648, 19.868], [10.368, 9.36, 15.942], [1.777, 8.133, 21.64], [8.592, 0.426, 17.495], [3.572, 0.719, 16.168], [3.526, 7.022, 21.926], [7.025, 7.022, 21.927], [1.778, 9.607, 23.026], [2.034, 1.086, 17.47], [4.923, 9.801, 17.213], [0.115, 10.026, 13.057], [5.282, 0.359, 21.441], [10.53, 3.21, 23.448], [8.778, 9.606, 23.026], [7.026, 3.212, 23.45], [1.781, 2.883, 21.637], [1.78, 4.356, 23.026], [8.639, 6.139, 19.131], [3.53, 3.211, 23.45], [6.976, 7.016, 19.919], [5.105, 0.419, 19.229], [7.027, 1.773, 21.925], [10.636, 6.783, 19.807], [9.574, 1.125, 14.781], [8.781, 4.357, 23.026], [5.652, 5.686, 19.148], [4.686, 4.285, 18.096], [10.531, 8.117, 17.494], [10.529, 1.77, 21.924], [5.279, 5.608, 21.44], [4.827, 1.618, 17.628], [5.421, 2.147, 13.556], [7.226, 2.867, 17.237], [5.317, 7.89, 14.899], [1.406, 5.746, 13.917], [4.495, 2.335, 11.08], [7.543, 10.236, 13.307], [7.351, 5.802, 17.658], [7.238, 4.332, 19.63], [5.394, 3.27, 16.868], [7.689, 5.779, 13.812], [8.92, 8.267, 18.67], [1.642, 4.594, 17.686], [9.64, 7.503, 13.928], [0.355, 9.903, 18.492], [2.948, 8.725, 16.006], [10.477, 4.471, 17.056], [5.859, 0.312, 13.592], [6.634, 6.459, 15.723], [0.595, 1.104, 13.582], [6.92, 10.012, 16.805], [3.911, 2.667, 15.535], [8.067, 2.917, 15.17], [10.089, 5.771, 13.799]]}, "run_times": ["melt and quench of 2 cells with the learned potential PET-MAD, 64 runs (167 atoms): 3,027 to 7,310 s each on 4 vCPUs (AMD EPYC, Intel Xeon).", "r²SCAN relaxation, 128 runs (167 atoms): 113 to 884 s each on 16 vCPUs (AMD EPYC, Intel Xeon).", "HSE06 single point, 4 runs (167 atoms): 478 to 940 s each on 16 vCPUs (AMD EPYC, Intel Xeon)."]}